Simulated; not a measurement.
{"formula": "LaRu2Si2", "space_group": "I4/mmm", "property": "orbital make-up of the electronic states", "method": {"name": "r²SCAN, with Löwdin's projections of the states", "program": "our DFT code", "known_error": "In our tests on 61 crystals, our DFT code and VASP agreed within 0.05 eV on a centre and 1 point on a share nine times in ten, but another choice of orbitals often changes a share by 10 to 60% of itself, and typically moves a centre by 0.1 eV, or by 0.3 for an early metal's d and 0.7 for a metal's p."}, "notes": ["Our DFT code projects the states on free atoms' orbitals, made orthogonal by Löwdin's method, and our own script averages over energy, so counts and shares are approximate.", "A shell's centre is the mean energy of the middle 80% of its filled states, over all its element's atoms, and its marks are the means around their 10% and 90% points. Its count includes its share of the bonds, so a formally empty shell has one too.", "Energies are from the Fermi level, and states are counted down to −12 eV, or −17 for La 5d and Si 3p. A shell may have gaps between its marks, so its centre is a mean and needn't be a level. Weight in a distant band can pull a mark far out, and the centre too.", "Densities of states are of both spins, and are converged to about 5%, except beside narrow peaks and in dips. Those at the Fermi level are averaged over about 0.1 eV, so beside a steep edge they take in its tail.", "The rest of the states lies in shells that aren't named, such as most elements' outer s, or in no orbital, as between the atoms. Most metals' empty p shells aren't projected on, so their neighbours' counts and shares take in part of that weight.", "The d shell of La is wide enough to take in part of the neighbours' states, so its weight in the filled states and at the Fermi level can be too high.", "The f shell of La is empty in the free atom, so its count is mixed in from other states, and its weight in the filled states and at the Fermi level depends much on the projection."], "structure": {"cell": {"a": 4.228, "c": 10.001}, "sites": [["La", "2a", 0, 0, 0], ["Ru", "4d", 0, 0.5, 0.25], ["Si", "4e", 0, 0, 0.3583]], "relaxed_in": "r²SCAN", "starting_structure": "a calculated one from the Materials Project"}, "values": {"filled_shells": {"La 5d": {"electrons_per_atom": 2.1, "centre_eV": -2.81, "lower_mark_eV": -7.6, "upper_mark_eV": -0.4}, "La 4f": {"electrons_per_atom": 0.2, "centre_eV": -2.01, "lower_mark_eV": -5.0, "upper_mark_eV": -0.4}, "Ru 4d": {"electrons_per_atom": 7.5, "centre_eV": -2.49, "lower_mark_eV": -5.0, "upper_mark_eV": -0.9}, "Si 3p": {"electrons_per_atom": 2.7, "centre_eV": -3.37, "lower_mark_eV": -5.7, "upper_mark_eV": -1.2}}, "states_at_the_fermi_level_per_eV_per_atom": 0.37, "mean_states_per_eV_per_atom_in_ranges_from_the_fermi_level": {"−1.5 to 0 eV": 0.76, "−0.3 to 0 eV": 0.42, "0 to 0.3 eV": 0.4, "0 to 1.5 eV": 0.4}, "shares_at_the_fermi_level_percent": {"Ru 4d": 40, "La 5d": 25, "Si 3p": 19, "La 4f": 3, "the rest": 12}, "states_at_the_fermi_level_per_eV_per_atom_of_its_element": {"La 5d": 0.47, "La 4f": 0.059, "Ru 4d": 0.38, "Si 3p": 0.18}}, "ground_state": {"method": "r²SCAN", "program": "our DFT code", "energy_above_hull_meV_per_atom": 0, "magnetic_order": "none"}, "notes_on_the_results": {"notes": ["Within 1.5 eV of the Fermi level the density of states, per eV and atom and averaged over about 0.1 eV, is highest (1.25) at the lower end of that range. Within 1.5 eV of the Fermi level it is lowest (0.32) at +0.90 eV."]}, "run_times": {"this_property": ["Our DFT code, r²SCAN single point with density of states (5 atoms, 9×9×9 k-mesh, 17×17×17 k-mesh for the density of states): 46 s on 4 vCPUs (Intel Xeon)."]}}